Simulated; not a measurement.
{"formula": "SrRhAl5", "space_group": "P4/mmm", "property": "relaxed structure and formation energy", "method": {"name": "r²SCAN", "program": "dft", "known_error": "On alloys and other crystals with few anions or none in our tests, it missed measured formation enthalpies by 0.05 eV per atom and volumes by 1.5% on average. Its competing phases and elements may have used any of our builds. Put on one zero, their energies agreed within 0.13 meV per atom in nine of ten, but about one magnetic run in fifty ended in another state."}, "notes": ["A learned potential took the relaxation's first steps, and DFT finished it. No distortion of lower symmetry was looked for, except any that an order of spins or orbitals brings, so the crystal may be unstable against one.", "The hull is built from a list of measured and predicted phases of these elements, in the same method. Most of those were relaxed by a learned potential and then loosely by DFT, which in a few left the potential's cell as it was.", "In our tests the cohesive energies of 22 transition metals missed by 0.4 eV per atom on average, and a compound carries its elements' errors in proportion.", "The states at the Fermi level are averaged over about 0.1 eV.", "A label such as Al1 counts that element's sites, in the structure's order.", "The formation energy is relative to fcc Sr (ferromagnetic in r²SCAN, unlike the real metal; the moments lower that metal by about 8 meV per Sr atom), fcc Rh and fcc Al.", "Our list of phases has no other structure of this formula, so none was compared."], "values": {"formation_energy_eV_per_atom": -0.387, "energy_above_hull_meV_per_atom": 172, "cohesive_energy_eV_per_atom": 3.99, "band_gap_eV": 0.0, "states_at_fermi_level_per_eV_per_atom": 0.29, "unenhanced_sommerfeld_coefficient_mJ_per_K2_per_mol_of_atoms": 0.68, "density_g_per_cm3": 4.0, "volume_Å3_per_atom": 19.28, "magnetic_order": "none", "dimensions_of_bonding": 3, "is_polar": false, "nearest_neighbours_Å": {"Rh–Al": 2.56, "Sr–Al": 3.09}, "neighbours": {"Sr": "12 Al (4 at 3.09 and 8 at 3.11 Å)", "Rh": "8 Al at 2.56 Å [cube]", "Al1": "4 Sr at 3.09 Å and 8 Al at 3.11 Å [cuboctahedron]", "Al2": "2 Rh at 2.56 Å, 7 Al (1 at 2.66, 4 at 3.09 and 2 at 3.11 Å) and 2 Sr at 3.11 Å"}, "shortest_distances_of_other_pairs_Å": {"Sr–Rh": 3.54}, "lowest_mixture_of_other_formulas": [{"formula": "SrRh2Al8", "space_group": "Pbam", "share_of_atoms": 0.786, "formation_energy_eV_per_atom": -0.63, "structure_is_by_analogy": true}, {"formula": "SrAl2", "space_group": "Imma", "share_of_atoms": 0.214, "formation_energy_eV_per_atom": -0.3, "structure_is_from": "the Materials Project"}], "energy_above_that_mixture_meV_per_atom": 172}, "structure": {"cell": {"a": 4.365, "c": 7.083}, "sites": [["Sr", "1a", 0, 0, 0], ["Rh", "1b", 0, 0, 0.5], ["Al", "1c", 0.5, 0.5, 0], ["Al", "4i", 0, 0.5, 0.3123]], "relaxed_in": "r²SCAN", "before_relaxation": {"source": "a calculated one from the Alexandria database", "space_group": "P4/mmm", "cell": {"a": 4.378, "c": 7.14}, "sites": [["Sr", "1a", 0, 0, 0], ["Rh", "1b", 0, 0, 0.5], ["Al", "1c", 0.5, 0.5, 0], ["Al", "4i", 0, 0.5, 0.3115]]}}, "notes_on_the_results": {"notes": ["No moments survive from a start with parallel spins."]}, "run_times": {"relaxation_and_ground_state": ["The learned potential PET-MAD, first guess at the structure, which DFT may not use (7 atoms): 9 s on 4 vCPUs (AMD EPYC).", "r²SCAN single point, 4 runs (7 atoms): from 7 s (256 k-points, light settings) to 10 s (256 k-points, spin-polarised, light settings) on 4 vCPUs (Intel Xeon), summing to 37 s.", "r²SCAN relaxation (7 atoms, 294 k-points, 5 steps): 11 s on 4 vCPUs (Intel Xeon).", "r²SCAN single point with band energies (7 atoms, 384 k-points, bands at 165 k-points): 14 s on 4 vCPUs (Intel Xeon).", "Together these used 4.7 vCPU-minutes."]}}